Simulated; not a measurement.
{"formula": "SrAuZn2Si", "space_group": "I4mm", "property": "optical response and colour of a metal", "method": {"name": "r²SCAN", "program": "dft", "known_error": "In our tests on 21 metals, its reflectance near 633 nm missed the measured one by 4 percentage points in the median, but by 19 to 28 in copper, TiN and AuAl₂, and in an earlier test by 38 in VN."}, "notes": ["The spectrum is that of independent particles, without local fields or spin–orbit coupling. The free electrons' damping isn't calculated, but taken as 0.1 eV. The transitions between bands are smeared by 0.1 eV, and their lifetimes, which would smooth peaks and dips, are left out.", "A reflectance is a flat surface's at normal incidence, and the colour is that of its mirror reflection in daylight. They and ε are means over polarisations. The film is free-standing and has that mean ε, and the sunlight is AM1.5G. The sphere is far smaller than the wavelength, and a value for a range is a mean over photon energy.", "r²SCAN puts the filled d bands of Au too high, so any transitions from them begin too low, in a true metal by some tenths of an eV.", "The lowest plasmon is taken as the first energy at which ε₁ rises through zero with an ε₂ under 2, or under 5 if that zero is sharp. The strongest peak of energy loss can lie far higher. Over 8 eV ε₁ often grazes zero, so the plasmon can be many eV wide, and another zero could have counted. Its energy hasn't been tested against measurement."], "values": {"unscreened_plasma_energy_of_free_electrons_eV": 5.52, "least_unscreened_plasma_energy_over_polarisations_eV": 4.89, "polarisation_of_plasmon_and_onset": "along c", "lowest_plasmon_eV": 12.4, "interband_onset_eV": null, "reflectance_percent": {"450 nm": 55, "550 nm": 53, "633 nm": 48, "650 nm": 47}, "permittivity_at_633_nm": {"ε1": 7.7, "ε2": 19}, "interband_ε2": {"0.5 eV": 25, "0.75 eV": 8.0, "1 eV": 5.9, "1.25 eV": 7.5, "1.5 eV": 9.9, "2 eV": 19, "3 eV": 15, "5 eV": 6.3}, "colour_CIELAB": {"L*": 78, "a*": -3, "b*": -3, "C*": 4}, "sunlight_absorbed_by_an_opaque_piece_percent": 44, "daylight_through_a_10_nm_film_percent": 21, "width_of_hyperbolic_range_eV": 0.0, "absorption_of_a_small_sphere_in_water_um2_per_um3": {"400 to 700 nm": 14, "700 to 1350 nm": 8.3}, "mean_interband_ε2_from_800_to_2500_nm": 9.3}, "structure": {"cell": {"a": 4.265, "c": 10.922}, "sites": [["Sr", "2a", 0, 0, 0], ["Au", "2a", 0, 0, 0.3876], ["Zn", "4b", 0, 0.5, 0.2416], ["Si", "2a", 0, 0, 0.6177]], "relaxed_in": "r²SCAN", "starting_structure": "a calculated one from the Open Quantum Materials Database"}, "ground_state": {"method": "r²SCAN", "program": "dft", "energy_above_hull_meV_per_atom": 2, "magnetic_order": "none"}, "notes_on_the_results": {"notes": ["The free electrons' plasma energy is 5.52 eV (4.9 across c and 6.6 along c). The plasmon is given for light polarised along c, where the crystal conducts best. That polarisation's ε₁ first rises through zero at 1.63 eV, but with an ε₂ of 9.3 that is too damped to count as a plasmon. The lowest zero that is sharp, or has little loss, is the plasmon at 12.40 eV.", "Up to 8 eV, the mean ε₂ of the transitions between bands has local peaks of 28 at 0.4 eV and 24 at 2.4 eV. For light polarised along c, the ε₂ of the transitions between bands is already over 1 at 0.3 eV, the lowest energy that is looked at, so no onset is given. A clear window, in which it stays under 1 just above the plasmon, is looked for only where the plasmon lies under 5 eV.", "Between 0.5 and 5 eV, a small sphere of it in water absorbs with its most prominent peak at 1.03 eV, where its cross-section for each volume is 9.7 μm² per μm³ and ε is −3.1 + 7.9i for the polarisation that absorbs most. By 5 eV that cross-section has risen further, to 83. The sphere's plasmon needs ε₁ near −3.5 and a small ε₂.", "From 1.09 eV to 1.62 eV, ε₁ is negative for one polarisation and positive for another, and that is the widest of several such stretches. But to count as hyperbolic it has to be larger in size than ε₂ in both, and no such range is 0.05 eV wide. Within that stretch it comes nearest at 1.49 eV, where ε is 11 + 13i across c and −5.1 + 6.1i along c."]}, "run_times": {"this_property": ["r²SCAN single point with independent-particle optics (5 atoms, 576 k-points, 35 empty bands, k·p interpolation between the k-points): 3.4 min on 4 vCPUs (AMD EPYC)."]}}